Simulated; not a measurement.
{"formula": "Rb4CuCd3F12", "space_group": "I4/mmm", "property": "refractive index and optical absorption", "method": {"name": "r²SCAN by independent particles, moved to HSE06's gap, without excitons, local fields, phonons or spin–orbit coupling", "program": "dft", "known_error": "We have no test on magnets, and in our tests on 54 other crystals with direct gaps over 1.2 eV, it missed the refractive index measured below the gap by 3% on average."}, "notes": ["The onsets share the error of HSE06's gap. In our tests on 44 magnetic insulators of 3d metals, HSE06 missed the measured gap, mostly an edge of absorption, by 0.7 eV on average, and was usually too wide.", "Coordinates of k are in the reciprocal axes of the conventional cell.", "The remaining notes are on the crystal's structure and ground state.", "r²SCAN can choose the wrong magnetic order, or give one to a crystal that really has none."], "caution": "Some of these results are doubtful; see the notes after them.", "values": {"refractive_index_at_long_wavelengths": 1.48, "electronic_permittivity": 2.18, "refractive_index_at_589_nm": 1.49, "refractive_index_at_589_nm_by_polarisation": {"across c": 1.48, "along c": 1.49}, "birefringence_at_long_wavelengths": 0.007, "birefringence_at_589_nm": 0.007, "abbe_number": 86, "onset_of_direct_absorption_at_1_per_μm_eV": 4.18, "onset_above_band_gap_eV": 0.16, "onset_of_direct_absorption_at_10_per_μm_eV": 7.01, "direct_absorption_at_589_nm_per_μm": 0, "efficiency_of_an_ideal_solar_cell_0.5_μm_thick_by_direct_absorption_percent": 0.0}, "structure": {"cell": {"a": 8.724, "c": 8.582}, "sites": [["Rb", "8f", 0.25, 0.25, 0.25], ["Cu", "2a", 0, 0, 0], ["Cd", "2b", 0, 0, 0.5], ["Cd", "4c", 0, 0.5, 0], ["F", "4d", 0, 0.5, 0.25], ["F", "4e", 0, 0, 0.2247], ["F", "8i", 0.2429, 0, 0], ["F", "8j", 0.2529, 0.5, 0]], "relaxed_in": "r²SCAN", "starting_structure": "a calculated one from the Alexandria database"}, "ground_state": {"method": "r²SCAN", "program": "dft", "energy_above_hull_meV_per_atom": 17, "magnetic_order": "ferromagnetic", "kind_of_order_is_decided_in_this_method": false}, "notes_on_the_results": {"notes": ["Every transition is moved up by 3.05 eV, which makes the least direct gap 4.10 eV, as in HSE06. The band gap in HSE06 is 4.02 eV, and without phonons nothing is absorbed between the two. The calculated cell is nearly 4 copies of a smaller one, whose bands it folds together, so the least direct gap here may be an indirect gap of that smaller cell.", "The transition across r²SCAN's least direct gap, at a point near k = (0, 0, 0.48) in this cell's folded zone, is forbidden or nearly so: its Kane energy 2|p|²/m is under 0.01 eV. No transition at that point up to 3.0 eV higher has a mean Kane energy of 1 eV.", "Some polarisation reaches 1 per μm at 4.17 eV, but from 4.25 to 6.08 eV none does, and only at 6.26 eV do they all. By axis, it is first reached at 4.17 eV across c and 6.26 eV along c. In between, the strongest absorption falls back to 0.00 per μm, at 4.40 eV.", "Up to 11 eV, the mean ε₂, smoothed by 0.1 eV, has peaks of 0.37 at 7.0 eV, 0.28 at 7.8 eV and 1.1 at 10.3 eV.", "The shift exceeds the gap that it corrects, so the strength of the absorption near the edge is uncertain. Where that absorption is strong, the index is uncertain too, even at long wavelengths. In a magnet one shift for all transitions is crude, and those within an ion's own shell, which colour many such crystals, are missing.", "A weaker band lies below the main absorption, and the onset at 1 per μm may be either's.", "The remaining notes are on the crystal's structure and ground state.", "The crystal's relaxation began in space group Im-3m with 20 atoms in the primitive cell, and didn't keep that symmetry.", "The magnetic order is undecided, since the lowest states are too close to rank with confidence. The spins lie 7.5 Å or more apart and hardly couple, so they would be paramagnetic at all but the lowest temperatures.", "Without a U, the gap in r²SCAN of a compound with moments on an open d shell can be several times too narrow."]}, "run_times": {"this_property": ["HSE06 single point with band energies (20 atoms, 3×3×3 k-mesh, bands at 7 k-points, spin-polarised): 57 s on 16 vCPUs (Intel Xeon).", "r²SCAN single point with independent-particle optics (20 atoms, 5×5×5 k-mesh, 167 bands, k·p interpolation between the k-points, spin-polarised): 52 s on 16 vCPUs (Intel Xeon).", "r²SCAN single point with independent-particle optics (20 atoms, 5×5×5 k-mesh, 1 k-point for the optics, 27 empty bands, spin-polarised): 41 s on 16 vCPUs (Intel Xeon).", "Together these used 40 vCPU-minutes."]}}